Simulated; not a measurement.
{"formula": "CaZnAsI", "space_group": "R-3m", "property": "refractive index and optical absorption", "method": {"name": "r²SCAN+rVV10 by independent particles, moved to HSE06's gap, without excitons, local fields, phonons or spin–orbit coupling", "program": "dft", "known_error": "In our tests on 54 crystals with direct gaps over 1.2 eV, it missed the refractive index measured below the gap by 3% on average, while Abbe numbers were about a quarter too high, and absorption near the edge was often only half the measured."}, "notes": ["Local fields would lower the index and the absorption most for light polarised perpendicular to its layers. In our tests on four layered semiconductors, that index less the one within the layers was 0.2 to 0.6 too high, so a large birefringence may be half the real one, and a small one many times too small or of the wrong sign. If p, d or f levels of I form a band edge, spin–orbit coupling mixes them, which can brighten a weak or forbidden transition, though not one that parity forbids, and can shrink the spread between polarisations.", "The onsets share the error of HSE06's gap. In our tests on 150 semiconductors to which it gave 1 to 4 eV, HSE06 missed the measured gap by 0.3 eV on average, and was up to about 1 eV too narrow in ionic ones.", "The remaining notes are on the crystal's structure and ground state.", "With spin–orbit coupling a gap in r²SCAN+rVV10 is usually too narrow, so it needn't be nearer the real one than the gap without."], "caution": "Some of these results are doubtful; see the notes after them.", "values": {"refractive_index_at_long_wavelengths": 2.62, "electronic_permittivity": 6.84, "refractive_index_at_589_nm": 2.95, "refractive_index_at_589_nm_by_polarisation": {"across c": 3.05, "along c": 2.73}, "birefringence_at_long_wavelengths": 0.123, "birefringence_at_589_nm": 0.324, "abbe_number": null, "onset_of_direct_absorption_at_1_per_μm_eV": 2.22, "onset_above_band_gap_eV": 0.72, "onset_of_direct_absorption_at_10_per_μm_eV": 2.97, "direct_absorption_at_589_nm_per_μm": 0.16, "efficiency_of_an_ideal_solar_cell_0.5_μm_thick_by_direct_absorption_percent": 12.3}, "structure": {"cell": {"a": 4.206, "c": 42.523}, "sites": [["Ca", "6c", 0, 0, 0.081], ["Zn", "6c", 0, 0, 0.3119], ["As", "6c", 0, 0, 0.3724], ["I", "6c", 0, 0, 0.2079]], "relaxed_in": "r²SCAN+rVV10", "starting_structure": "a calculated one from the Alexandria database"}, "ground_state": {"method": "r²SCAN+rVV10", "program": "dft", "energy_above_hull_meV_per_atom": 20, "magnetic_order": "none"}, "notes_on_the_results": {"notes": ["Every transition is moved up by 0.46 eV, which makes the least direct gap 1.51 eV, as in HSE06. That is also its band gap.", "The transition across r²SCAN+rVV10's least direct gap, at Γ, is forbidden or nearly so: its Kane energy 2|p|²/m is under 0.01 eV. The first transition at that point whose mean Kane energy is 1 eV or more lies 0.75 eV higher.", "Direct absorption that is under 1 per μm, but can still matter in a thick piece, begins at the least direct gap of 1.51 eV.", "Some polarisation reaches 1 per μm at 2.22 eV, and at 2.96 eV all of them do, a spread of 0.74 eV. By axis, it is first reached at 2.22 eV across c and 2.96 eV along c.", "Up to 9 eV, the mean ε₂, smoothed by 0.1 eV, has a peak of 14 at 4.3 eV.", "Light of 589 nm lies above the direct gap, so the index there is the real part of a complex one, which we haven't tested and which can change fast with the wavelength. The mean index rises by 0.2248 from 656 to 486 nm, for an Abbe number of 8.7, which doesn't count, since the crystal absorbs at or near those wavelengths.", "Sunlight (AM1.5G) offers 28.7 mA/cm² above the band gap of 1.51 eV, of which a film 500 nm thick on a mirror, with no reflection at its front, absorbs 11.3. With only the radiative loss of a perfect absorber with that gap, a film's efficiency would be 12.3%.", "Spin–orbit coupling, which is left out, narrows the least direct gap by 0.13 eV, and may move the onsets by as much.", "The remaining notes are on the crystal's structure and ground state.", "At its size, the gap in r²SCAN+rVV10 is typically 20 to 40% too narrow, by our tests, and can be under half the real one."]}, "run_times": {"this_property": ["HSE06 single point with band energies (8 atoms, 100 k-points, bands at 2 k-points): 30 s on 16 vCPUs (AMD EPYC).", "r²SCAN+rVV10 single point with independent-particle optics (8 atoms, 100 k-points, 104 bands, k·p interpolation between the k-points): 36 s on 4 vCPUs (AMD EPYC).", "r²SCAN+rVV10 single point with independent-particle optics (8 atoms, 100 k-points, 1 k-point for the optics, 23 empty bands): 51 s on 4 vCPUs (Intel Xeon).", "Together these used 14 vCPU-minutes."]}}